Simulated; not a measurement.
{"formula": "CaAg4F7", "space_group": "P-1", "property": "Bader charges", "method": {"name": "r²SCAN, with Bader's analysis of the density", "program": "our DFT code", "known_error": "In our tests on over 100 crystals, our DFT code's and VASP's mean charges of an element differed by 0.01 e in the median, and by about 0.3 e at most, in perchlorates, where our DFT code's match a calculation with all the electrons."}, "notes": ["Sites are numbered by element in the order of the structure's list, and are given only where an element's atoms differ by 0.05 e or more.", "A Bader charge is not an oxidation state: in a salt it's usually smaller, and in an alloy it also counts how the atoms share the space.", "Our own script averages the atoms' charges, and gives any maximum of the density on a bond between two like atoms of a non-metal or metalloid to those atoms.", "Electrons between the atoms, as in an electride, count as an atom's unless the density has a maximum there.", "The remaining notes are on the crystal's structure and ground state.", "Without a U, r²SCAN can turn an insulating oxide or halide with moments into a metal.", "r²SCAN can give a metal moments that are too large, or that the real one lacks, and can choose the wrong order."], "caution": "The crystal's structure or ground state is in some doubt; see the notes after the results.", "values": {"mean_charges_e": {"Ag": 0.88, "Ca": 1.66, "F": -0.74}, "charges_of_unlike_sites_e": {"Ag1": 1.01, "Ag2": 0.75, "F1": -0.8, "F2": -0.76, "F3": -0.74, "F4": -0.69}, "mean_basin_volumes_Å3": {"Ag": 18.5, "Ca": 11.0, "F": 14.3}}, "structure": {"cell": {"a": 4.37, "b": 6.077, "c": 7.272, "alpha": 76.88, "beta": 88.74, "gamma": 80.48}, "sites": [["Ag", "2i", 0.1136, 0.7252, 0.4722], ["Ag", "2i", 0.428, 0.3357, 0.164], ["Ca", "1a", 0, 0, 0], ["F", "1d", 0.5, 0, 0], ["F", "2i", 0.0603, 0.846, 0.7455], ["F", "2i", 0.0905, 0.6468, 0.1843], ["F", "2i", 0.3873, 0.2791, 0.516]], "relaxed_in": "r²SCAN", "starting_structure": "a calculated one from the Alexandria database"}, "ground_state": {"method": "r²SCAN", "program": "our DFT code", "energy_above_hull_meV_per_atom": 88, "magnetic_order": "antiferromagnetic", "kind_of_order_is_decided_in_this_method": false}, "repeats": [{"of": "Bader's analysis", "report": ["The program critic2 divided VASP's r²SCAN density of our DFT code's structure among the atoms by Bader's method.", "Bader charges, in e, as each element's mean: Ag +0.88, Ca +1.66 and F −0.74.", "Where an element's atoms differ, their charges by site are: Ag1 +1.02, Ag2 +0.75, F1 −0.80, F2 −0.76, F3 −0.75 and F4 −0.69."]}], "notes_on_the_results": {"notes": ["The remaining notes are on the crystal's structure and ground state.", "The magnetic order is undecided, since the lowest states are too close to rank with confidence.", "The ground state's Fermi level lies about 0.6 eV below a gap of about 1.0 eV, with 1 hole between them for every 12 atoms."]}, "run_times": {"this_property": ["Our DFT code, r²SCAN single point with Bader charges (12 atoms, 462 k-points, spin-polarised): 1.9 min on 16 vCPUs (AMD EPYC)."]}}